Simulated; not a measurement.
{"formula": "Zr2O", "space_group": "P-31m", "property": "electric field gradients and quadrupole couplings", "method": {"name": "r²SCAN", "program": "dft", "known_error": "In our tests on 74 crystals, 83 quadrupole couplings of various elements lay typically 10% from the measured ones, and within 25% four times in five, though small ones can be far off."}, "notes": ["The gradients are for atoms at rest. Vzz is the tensor's principal value of largest size. A coupling is the size of eQVzz/h, for the isotope's tabulated quadrupole moment Q (Stone, IAEA, INDC(NDS)-0833, 2021). A site's number counts its element's sites in the structure's order."], "caution": "Some of these results are doubtful; see the notes after them.", "structure": {"cell": {"a": 5.628, "c": 5.213}, "sites": [["Zr", "6k", 0.3331, 0, 0.2467], ["O", "1a", 0, 0, 0], ["O", "2d", "1/3", "2/3", 0.5]], "relaxed_in": "r²SCAN", "starting_structure": "a calculated one from the Open Quantum Materials Database"}, "values": {"sites": {"Zr": {"Vzz_1e21_V_per_m2": 2.29, "asymmetry": 0.2, "isotope": "91Zr", "quadrupole_coupling_size_MHz": 9.74, "highest_NQR_line_MHz": 2.9}, "O1": {"Vzz_1e21_V_per_m2": -1.22, "asymmetry": 0.0, "Vzz_axis": "along c", "isotope": "17O", "quadrupole_coupling_size_MHz": 0.755, "highest_NQR_line_MHz": 0.227}, "O2": {"Vzz_1e21_V_per_m2": -1.07, "asymmetry": 0.0, "Vzz_axis": "along c", "isotope": "17O", "quadrupole_coupling_size_MHz": 0.665, "highest_NQR_line_MHz": 0.2}}}, "ground_state": {"method": "r²SCAN", "program": "dft", "energy_above_hull_meV_per_atom": 0, "magnetic_order": "none"}, "notes_on_the_results": {"notes": ["By Löwdin's projections, O1's p orbital along the axis of Vzz holds 1.66 electrons, and the two across it 1.63 each on average; O2's p orbital along the axis of Vzz holds 1.66 electrons, and the two across it 1.64 each on average. These counts move charge from anions to cations, so they compare only between sites with like neighbours, and to about 0.03 electron. In our tests an imbalance of under 0.2 electron followed the gradient poorly.", "At Zr, a coarser mesh of k-points may change the gradient by up to a quarter, or by 0.04 × 10²¹ V/m² where it is small.", "The remaining notes are on the crystal's structure and ground state.", "Only estimates put some other structures of this formula higher, so one may still be lower. They rest partly on a stored DFT result in the DFT code's r²SCAN, and partly on structures that a learned potential relaxed, and DFT didn't."]}, "run_times": {"this_property": ["r²SCAN single point with electric field gradients, 2 runs (9 atoms): 7 s (1,500 k-points) and 12 s (3,600 k-points) on 16 vCPUs (AMD EPYC).", "r²SCAN single point (9 atoms, 768 k-points): 20 s on 4 vCPUs (AMD EPYC).", "Together these used 6.4 vCPU-minutes."]}}